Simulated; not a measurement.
{"formula": "Y6PdBr10", "space_group": "P-1", "property": "point defect", "of": {"defect": "Se on Br's site", "site": ["Br", "2i", 0.4479, 0.8182, 0.0881]}, "method": {"name": "HSE06 supercell at one k-point, with the atoms held where r²SCAN+rVV10 left them after a search in PBEsol, and corrected for its size", "program": "VASP 6.6.1, with our DFT code for the band gap and the permittivities, and pydefect 0.10.1 for the correction"}, "notes": ["Charges from +1 to −1 were calculated, in a supercell of 51 atoms whose images lie 10.6 Å apart. There, at one mean-value k-point, away from Γ, VASP relaxed ten defect structures with PBEsol, and then, with r²SCAN+rVV10, the best at each charge that the defect held. A relaxation stops, often at its first step in the second functional, once it is predicted to gain under 4 meV more in the first or 8 meV in the second, and that gain is counted. One that runs out of steps may have up to 50 meV left. The size correction (after Kumagai and Oba) uses a static permittivity of 8.7 to 12.5 by axis. Of three sites it is on the one that is lowest at a charge of −1, by 0.56 and 1.10 eV in PBEsol. Its other charges were started only there, and on another site its levels may differ. Of the five sites that Br has, only three were calculated."], "caution": "Some of these results are doubtful; see the notes after them.", "structure": {"cell": {"a": 7.213, "b": 9.058, "c": 9.062, "alpha": 108.76, "beta": 97.17, "gamma": 106.13}, "sites": [["Y", "2i", 0.0227, 0.6912, 0.9009], ["Y", "2i", 0.1254, 0.0423, 0.7455], ["Y", "2i", 0.3742, 0.1437, 0.1847], ["Pd", "1a", 0, 0, 0], ["Br", "2i", 0.0898, 0.371, 0.8206], ["Br", "2i", 0.2016, 0.7288, 0.637], ["Br", "2i", 0.2673, 0.084, 0.4645], ["Br", "2i", 0.373, 0.4702, 0.2781], ["Br", "2i", 0.4479, 0.8182, 0.0881]], "relaxed_in": "r²SCAN+rVV10", "starting_structure": "a calculated one from the Materials Project"}, "values": {"stable_charges": null, "transition_levels": null}, "ground_state": {"method": "r²SCAN+rVV10", "program": "our DFT code", "energy_above_hull_meV_per_atom": 14, "magnetic_order": "none"}, "notes_on_the_results": {"notes": ["VASP then ran HSE06 on two of the defect's structures and on the perfect cell, with the atoms held. Those are the states that were stable in r²SCAN or might become so, and the hybrid hasn't tested any other charge. The valence-band top is the perfect cell's highest level, moved by r²SCAN's step from its k-point to the true top, and the gap of 0.7 eV is HSE06's by our DFT code.", "Its levels in HSE06 aren't settled, since not every run finished soundly.", "Counting from the valence-band top, the study from r²SCAN+rVV10's energies, in the same gap, has (0/−1) not settled.", "These further numbers aren't settled. HSE06 has only a state at a charge of −1, and so no level.", "The remaining notes are on the crystal's structure and ground state.", "In r²SCAN+rVV10, a gap as narrow as this crystal's is often half the real one, or less."], "on_the_method": {"known_error": "Only two deep acceptors' levels were checked, which were 0.06 and 0.13 eV deeper than measured."}}, "run_times": {"this_property": ["Our DFT code, r²SCAN single point, 2 runs (17 atoms): 11 s (36 k-points) and 14 s (80 k-points) on 16 vCPUs (AMD EPYC).", "Our DFT code, r²SCAN single point with band energies, 3 runs (17 atoms, 48 k-points): from 14 s (bands at 15 k-points) to 25 s (bands at 155 k-points) on 16 vCPUs (AMD EPYC), summing to 56 s.", "Our DFT code, HSE06 single point with band energies (17 atoms, 18 k-points, bands at 5 k-points): 2.4 min on 32 vCPUs (Intel Xeon).", "Our DFT code, HSE06 single point (17 atoms, 18 k-points): 68 s on 32 vCPUs (Intel Xeon).", "Our DFT code, r²SCAN single point with band energies (17 atoms, 36 k-points, bands at 4 k-points): 5 s on 16 vCPUs (AMD EPYC).", "Our DFT code, r²SCAN DFPT Γ-point phonons, permittivity and Born charges with their ground state (17 atoms, 80 k-points, 150-point k-mesh for the density and further k-points of its own for the field's response): 16 min on 16 vCPUs (Intel Xeon).", "pydefect, finite-size charge corrections, 19 runs: 2 to 5 s each on 4 vCPUs (AMD EPYC), summing to 63 s.", "Its runs, timed or not, include those on the perfect crystal, and the semilocal search for the defect's structures."]}}